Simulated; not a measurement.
{"formula": "KSnP", "space_group": "R3m", "property": "refractive index and optical absorption", "method": {"name": "r²SCAN+rVV10 by independent particles, moved to HSE06's gap, without excitons, local fields, phonons or spin–orbit coupling", "program": "dft", "known_error": "In our tests on 54 crystals with direct gaps over 1.2 eV, it missed the refractive index measured below the gap by 3% on average, while Abbe numbers were about a quarter too high, and absorption near the edge was often only half the measured."}, "notes": ["The onsets share the error of HSE06's gap. In our tests on 150 semiconductors to which it gave 1 to 4 eV, HSE06 missed the measured gap by 0.3 eV on average, and was up to about 1 eV too narrow in ionic ones.", "Coordinates of k are in the reciprocal axes of the conventional cell.", "The remaining notes are on the crystal's structure and ground state.", "The gap in r²SCAN+rVV10 is typically 20 to 30% too narrow, by our tests."], "caution": "Some of these results are doubtful; see the notes after them.", "structure": {"cell": {"a": 3.978, "c": 19.126}, "sites": [["K", "3a", 0, 0, 0], ["Sn", "3a", 0, 0, 0.4835], ["P", "3a", 0, 0, 0.2165]], "relaxed_in": "r²SCAN+rVV10", "starting_structure": "a calculated one from the Alexandria database"}, "values": {"refractive_index_at_long_wavelengths": 2.86, "electronic_permittivity": 8.21, "refractive_index_at_589_nm": 3.46, "refractive_index_at_589_nm_by_polarisation": {"across c": 3.63, "along c": 3.09}, "birefringence_at_long_wavelengths": 0.36, "birefringence_at_589_nm": 0.54, "abbe_number": null, "onset_of_direct_absorption_at_1_per_μm_eV": 1.83, "onset_above_band_gap_eV": 0.39, "onset_of_direct_absorption_at_10_per_μm_eV": 2.35, "direct_absorption_at_589_nm_per_μm": 1.6, "efficiency_of_an_ideal_solar_cell_0.5_μm_thick_by_direct_absorption_percent": 21.3}, "ground_state": {"method": "r²SCAN+rVV10", "program": "dft", "energy_above_hull_meV_per_atom": 8, "magnetic_order": "none"}, "notes_on_the_results": {"notes": ["Every transition is moved up by 0.26 eV, which makes the least direct gap 1.56 eV, as in HSE06. The band gap in HSE06 is 1.45 eV, and without phonons nothing is absorbed between the two.", "The transition across r²SCAN+rVV10's least direct gap, at the zone-boundary point k = (0, 0, 1.5), is allowed: its Kane energy 2|p|²/m is 2.06 eV, as a mean over polarisations (0.00 across c and 6.2 along c).", "Some polarisation reaches 1 per μm at 1.59 eV, and at 2.20 eV all of them do, a spread of 0.60 eV. By axis, it is first reached at 2.20 eV across c and 1.59 eV along c.", "Up to 9 eV, the mean ε₂, smoothed by 0.1 eV, has peaks of 14 at 3.9 eV and 12 at 5.1 eV.", "Light of 589 nm lies above the direct gap, so the index there is the real part of a complex one, which we haven't tested and which can change fast with the wavelength. The mean index rises by 0.3411 from 656 to 486 nm, for an Abbe number of 7.2, which doesn't count, since the crystal absorbs at or near those wavelengths.", "Sunlight (AM1.5G) offers 31.0 mA/cm² above the band gap of 1.45 eV, of which a film 500 nm thick on a mirror, with no reflection at its front, absorbs 20.3 by direct transitions. With only the radiative loss of a perfect absorber with that gap, a film's efficiency would be 21.3%.", "The remaining notes are on the crystal's structure and ground state.", "The crystal lies 8 meV per atom above another structure of this formula, one built by analogy with a form of KSnAs, in space group P6_3mc."]}, "run_times": {"this_property": ["HSE06 single point with band energies (3 atoms, 196 k-points, bands at 4 k-points): 13 s on 16 vCPUs (Intel Xeon).", "r²SCAN+rVV10 single point with independent-particle optics (3 atoms, 196 k-points, 31 bands, k·p interpolation between the k-points): 22 s on 4 vCPUs (Intel Xeon).", "r²SCAN+rVV10 single point with independent-particle optics (3 atoms, 196 k-points, 1 k-point for the optics, 6 empty bands): 28 s on 4 vCPUs (Intel Xeon).", "Together these used 6.8 vCPU-minutes."]}}